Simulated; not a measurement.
{"material": "amorphous Zn₅₄Mg₂₇Al₁₉ oxide", "nominal_atomic_percent": {"Al": 9.07, "Mg": 12.89, "O": 52.27, "Zn": 25.78}, "how_its_cells_were_made": "The learned potential PET-MAD-S 1.6 cooled 6 melts of about 100 atoms (starting temperature 3100 to 3800 K) at 68 to 83 K/ps, with its pressure corrected to DFT's, to 45% of their starting temperature, and then to 300 K in a few ps. VASP, in r²SCAN+rVV10 without spin, then relaxed each glass's atoms and volume at 0 K. Springs kept the hot anions from pairing. So fast a quench leaves more disorder than a real glass has, and the composition may really crystallise or unmix.", "cell": "Number 5 of 6. One cell's values scatter about the glass's.", "atoms_in_the_cell": {"Al": 10, "Mg": 13, "O": 54, "Zn": 26}, "structure": {"method": "A learned potential's quench, last relaxed in r²SCAN+rVV10 by our DFT code.", "cubic_cell_side_angstrom": 10.531, "positions_angstrom": {"Al": [[4.96, 5.82, 2.77], [5.03, 9.61, 8.81], [7.85, 6.23, 3.45], [4.14, 2.83, 2.98], [4.53, 0.59, 0.92], [9.42, 4.57, 5.61], [6.93, 5.07, 6.42], [5.7, 7.28, 5.52], [1.82, 2.08, 1.3], [9.95, 1.6, 9.69]], "Mg": [[5.13, 2.96, 8.07], [7.69, 3.7, 0.34], [2.79, 8.67, 7.64], [6.6, 0.84, 3.07], [0.59, 10.37, 7.36], [3.83, 7.05, 0.14], [1.42, 2.24, 4.34], [7.43, 7.73, 8.34], [2.85, 7.55, 4.98], [0.85, 9.85, 4.59], [6.28, 2.15, 5.55], [1.17, 10.03, 0.06], [3.92, 4.63, 5.65]], "O": [[9.27, 9.69, 6.76], [2.78, 1.6, 2.78], [4.65, 0.76, 5.17], [7.27, 6.21, 5.09], [2.52, 3.05, 10.52], [4.93, 2.23, 1.34], [4.02, 5.33, 9.71], [1.53, 0.77, 5.81], [9.38, 5.36, 3.66], [2.38, 9.05, 3.57], [0.11, 3.26, 5.71], [5.58, 3.96, 6.43], [1.86, 6.68, 0.4], [10.45, 1.0, 3.75], [1.75, 6.47, 3.63], [6.19, 6.54, 7.22], [0.3, 1.25, 0.68], [1.15, 9.09, 8.86], [6.47, 8.67, 4.63], [0.72, 1.44, 8.52], [2.83, 0.48, 0.4], [5.11, 10.25, 2.37], [4.71, 7.27, 1.85], [7.99, 3.55, 5.11], [6.42, 9.37, 7.71], [7.62, 0.77, 4.79], [4.29, 8.29, 6.12], [1.35, 8.48, 6.22], [9.82, 8.68, 4.11], [7.05, 8.17, 10.17], [3.2, 2.74, 7.6], [3.08, 6.03, 6.7], [10.26, 6.1, 6.04], [8.42, 4.65, 7.3], [3.03, 3.5, 4.4], [5.56, 0.03, 10.16], [9.12, 3.11, 9.57], [5.72, 2.56, 3.72], [8.42, 2.9, 1.96], [3.68, 10.51, 8.05], [3.97, 4.5, 2.18], [4.66, 6.2, 4.47], [9.39, 7.13, 8.71], [6.65, 5.28, 2.54], [4.14, 8.09, 9.05], [0.96, 3.42, 2.27], [7.83, 7.63, 2.41], [0.85, 4.68, 8.52], [0.24, 8.69, 1.14], [6.66, 1.7, 7.43], [7.99, 10.48, 1.92], [6.25, 3.6, 9.57], [8.77, 0.34, 9.46], [8.94, 5.32, 0.47]], "Zn": [[1.18, 3.01, 7.39], [1.73, 7.79, 2.14], [9.21, 1.85, 4.97], [3.62, 10.46, 3.67], [2.09, 4.89, 10.02], [2.14, 4.74, 3.06], [1.31, 5.76, 7.02], [7.74, 3.0, 8.25], [7.95, 6.89, 0.58], [7.25, 3.59, 3.31], [0.01, 6.92, 4.29], [6.01, 8.53, 2.57], [7.87, 0.18, 7.74], [0.36, 7.59, 9.95], [7.44, 10.03, 0.09], [9.86, 4.36, 1.96], [9.53, 5.12, 9.01], [4.45, 6.32, 8.11], [4.58, 3.77, 0.21], [9.46, 1.26, 2.15], [10.2, 7.91, 7.09], [8.28, 9.46, 5.02], [2.72, 1.51, 9.15], [9.26, 9.02, 2.27], [3.29, 1.13, 6.45], [5.5, 9.83, 6.0]]}}, "density": {"method": "The volume that VASP's r²SCAN+rVV10 gave after the learned potential's quench.", "known_error": "It was 4% from the measured density (root mean square) in 45 oxide glasses and dense films.", "g_per_cm3": 4.48}, "thermal_conductivity": {"method": "Calculated by the harmonic theory of Allen and Feldman, in r²SCAN+rVV10 without spin, by our plane-wave PAW DFT code. That relaxed the cell's atoms again at its volume, to 0.003 eV/Å, and found its force constants by perturbation theory, at 500 eV and Γ. They were interpolated to 4×4×4 wavevectors, with the long-ranged forces of the Born charges. A mode's diffusivity sums its couplings to the others by the heat flux, and we gave that sum's delta function a Gaussian's standard deviation of 1.1 meV, which is four spacings of the lower half of the modes. The modes have Bose–Einstein statistics, and the structure is frozen at every temperature. Anharmonicity, the long free paths of sound waves, any electrons' heat and a film's interfaces are left out.", "known_error": "It usually reads low, and it failed its check on films. For about 55 bulk oxide glasses at room temperature, it gave a median 0.8 of the measured value, and 0.65 to 1.1 for eight in ten. About a quarter of those were measured as diffusivities, which we multiplied by our own heat capacities. For 19 oxide and nitride films the median was 0.8 too, but that range was 0.5 to 1.6, and it predicted the changes between one laboratory's films no better than assuming none. In–Zn and In–Ga–Zn oxides read 0.45 to 0.75, and no oxide of Hf or Zr could be checked. Other temperatures are nearly unchecked, and the cold values can be much lower still, as Si₃N₄'s was at 100 K.", "cautions": ["Some of these results are doubtful; see the notes after them."], "at_300_k_w_per_m_k": 0.959, "along_x_y_and_z_at_300_k_w_per_m_k": [0.917, 0.977, 0.984], "by_temperature_w_per_m_k": {"100 K": 0.493, "150 K": 0.676, "200 K": 0.806, "250 K": 0.896, "300 K": 0.959, "400 K": 1.04, "500 K": 1.08, "600 K": 1.1}, "notes_on_the_results": {"cautions": ["In this cell, the Bragg reflections are near or over our limit for a glass, so there may be some crystalline order."]}}, "dielectric_response": {"method": "Perturbation theory in r²SCAN+rVV10 by our DFT code, on a shifted 2×2×2 mesh, with the ions' part from the harmonic modes at Γ. One soft mode can dominate that part in a cell.", "known_error": "These weren't themselves checked against measurements. In 356 oxide cells both constants were a median 2% above those of a method in VASP, whose static constant erred by about 25% against measured oxides. That one was 1.6 to 1.8 times too high for five of nine films with much La or Zr, and only 0.4 to 0.6 of the four highest measured constants, those of Nb₂O₅, SrTa₂O₆, LaLuO₃ and a bismuth borate.", "electronic_dielectric_constant": 3.53, "static_dielectric_constant": 11.3, "mean_born_charges_e": {"Al": 2.73, "Mg": 2.02, "O": -1.97, "Zn": 2.02}}, "run_times": ["r²SCAN+rVV10 relaxation, perturbation theory with a field and Allen–Feldman sums in our DFT code (103 atoms): 546 s on 16 vCPUs (AMD EPYC)."]}